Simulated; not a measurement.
{"material": "amorphous Fe₆₃B₁₄Co₁₃Ti₁₀", "nominal_atomic_percent": {"B": 14.0, "Co": 13.0, "Fe": 63.0, "Ti": 10.0}, "how_its_cells_were_made": "The learned potential PET-OMat-S 1.0 cooled 4 melts of about 100 atoms (starting temperature 2600 to 2800 K) at 72 to 78 K/ps, with its pressure corrected to DFT's, to 45% of their starting temperature, and then to 300 K in a few ps. VASP, in r²SCAN at one k-point, with collinear spin from a ferromagnetic start, then relaxed each glass's atoms and volume at 0 K. So fast a quench leaves more disorder than a real glass has, and the composition may really crystallise or unmix.", "cell": "Number 3 of 4. One cell's values scatter about the glass's.", "atoms_in_the_cell": {"B": 13, "Co": 13, "Fe": 62, "Ti": 10}, "structure": {"method": "A learned potential's quench, relaxed in r²SCAN by VASP.", "cubic_cell_side_angstrom": 10.362, "positions_angstrom": {"B": [[7.06, 2.86, 6.06], [5.8, 9.06, 5.31], [0.99, 8.48, 2.99], [6.48, 9.51, 2.28], [8.1, 10.32, 8.35], [3.53, 7.06, 3.9], [4.44, 1.71, 5.03], [1.28, 4.85, 1.34], [3.16, 4.22, 6.33], [3.34, 8.32, 10.36], [6.42, 6.14, 8.64], [2.24, 7.63, 9.25], [10.12, 4.29, 8.66]], "Co": [[7.55, 9.61, 0.53], [5.8, 0.7, 1.1], [4.96, 6.44, 1.66], [4.31, 4.19, 1.87], [4.81, 2.17, 9.8], [5.18, 8.16, 3.52], [7.38, 9.64, 6.51], [5.11, 8.72, 1.01], [8.86, 0.45, 4.86], [9.29, 7.94, 5.9], [7.82, 6.32, 7.01], [0.22, 5.74, 6.94], [2.65, 8.9, 4.46]], "Fe": [[8.53, 3.47, 9.82], [3.04, 8.1, 2.2], [3.5, 3.48, 4.17], [9.03, 7.61, 0.49], [1.83, 10.33, 2.52], [10.24, 1.57, 3.04], [9.82, 9.92, 7.12], [4.81, 4.87, 9.84], [0.72, 5.69, 9.8], [2.5, 3.64, 10.23], [7.14, 7.49, 2.21], [6.69, 7.52, 10.12], [6.45, 1.04, 5.15], [8.17, 1.55, 7.05], [8.46, 3.27, 2.19], [6.91, 7.14, 4.99], [1.52, 8.03, 6.58], [1.41, 3.62, 7.69], [7.48, 9.22, 4.02], [9.5, 9.61, 2.23], [1.07, 1.01, 0.57], [0.15, 3.23, 0.74], [8.03, 8.28, 8.42], [6.96, 5.33, 0.5], [9.29, 5.36, 1.16], [1.86, 0.05, 6.57], [3.47, 8.87, 7.95], [3.93, 3.54, 8.12], [8.6, 5.72, 9.07], [8.57, 2.97, 4.59], [9.21, 7.38, 3.35], [7.5, 1.02, 2.85], [5.1, 3.44, 5.96], [7.45, 5.21, 3.12], [6.98, 4.77, 5.48], [1.2, 4.11, 5.18], [7.24, 1.46, 9.39], [0.4, 9.6, 4.64], [2.82, 6.18, 0.52], [1.43, 9.7, 8.81], [2.4, 1.22, 4.34], [5.1, 5.65, 6.96], [5.49, 1.56, 7.39], [10.34, 4.57, 3.14], [0.68, 6.73, 1.95], [0.91, 6.89, 4.44], [3.67, 1.95, 1.64], [3.35, 10.28, 0.53], [8.88, 1.33, 0.83], [5.91, 7.95, 7.35], [9.58, 9.84, 9.77], [5.02, 5.54, 4.11], [1.78, 3.06, 2.5], [2.74, 5.93, 5.44], [2.96, 2.2, 6.37], [9.21, 5.56, 5.03], [4.23, 7.72, 5.79], [9.09, 3.8, 6.93], [5.97, 2.99, 3.71], [4.25, 10.24, 6.1], [2.57, 5.48, 2.96], [4.52, 7.11, 9.23]], "Ti": [[4.61, 0.13, 3.28], [0.0, 7.66, 8.49], [0.27, 1.82, 5.81], [1.12, 8.62, 0.62], [2.95, 1.23, 8.68], [6.64, 3.84, 8.21], [2.71, 5.81, 8.04], [6.4, 3.01, 1.03], [5.61, 9.87, 9.08], [10.24, 1.77, 8.74]]}}, "density": {"method": "The volume that VASP's r²SCAN gave after the learned potential's quench.", "known_error": "Against 31 measured amorphous metals it was 3% high on average, and its root-mean-square error in a change was 9%.", "g_per_cm3": 7.24}}